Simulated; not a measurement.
{"formula": "C11H9NO2Se", "space_group": "P-1", "property": "electric field gradients and quadrupole couplings", "method": {"name": "r²SCAN+rVV10", "program": "dft", "known_error": "In our tests on 74 crystals, 83 quadrupole couplings of various elements lay typically 10% from the measured ones, and within 25% four times in five, though small ones can be far off."}, "notes": ["The gradients are for atoms at rest. Vzz is the tensor's principal value of largest size. A coupling is the size of eQVzz/h, for the isotope's tabulated quadrupole moment Q (Stone, IAEA, INDC(NDS)-0833, 2021). A site's number counts its element's sites in the structure's order.", "Our tests had no ²H, and no ¹⁴N in a molecule. Where water or a CH₃, NH₃ or NH₄ group turns, a measured coupling is an average, and can be far smaller.", "The remaining notes are on the crystal's structure and ground state.", "In a crystal of molecules, the gap in r²SCAN+rVV10 was typically 35 to 45% narrower than by G₀W₀ in our tests."], "caution": "Some of these results are doubtful; see the notes after them.", "structure": {"cell": {"a": 6.042, "b": 7.715, "c": 11.147, "alpha": 80.52, "beta": 82.81, "gamma": 75.66}, "sites": [["C", "2i", 0.0351, 0.2598, 0.0989], ["C", "2i", 0.0924, 0.7548, 0.1264], ["C", "2i", 0.1359, 0.1764, 0.8958], ["C", "2i", 0.1977, 0.184, 0.0107], ["C", "2i", 0.1925, 0.6732, 0.9262], ["C", "2i", 0.2388, 0.6174, 0.6091], ["C", "2i", 0.2587, 0.6806, 0.0399], ["C", "2i", 0.3204, 0.7729, 0.5997], ["C", "2i", 0.3818, 0.4506, 0.6467], ["C", "2i", 0.4015, 0.5449, 0.3282], ["C", "2i", 0.4571, 0.2418, 0.3719], ["H", "2i", 0.0866, 0.2649, 0.1876], ["H", "2i", 0.0666, 0.6244, 0.5876], ["H", "2i", 0.2128, 0.905, 0.5721], ["H", "2i", 0.2618, 0.1181, 0.8264], ["H", "2i", 0.3189, 0.6166, 0.8567], ["H", "2i", 0.3733, 0.1284, 0.0326], ["H", "2i", 0.3276, 0.3253, 0.6536], ["H", "2i", 0.4362, 0.631, 0.06], ["H", "2i", 0.3886, 0.1233, 0.3762], ["O", "2i", 0.0401, 0.1955, 0.6235], ["O", "2i", 0.3385, 0.9269, 0.2627], ["N", "2i", 0.3174, 0.4012, 0.3355], ["Se", "2i", 0.1876, 0.7753, 0.2808]], "relaxed_in": "r²SCAN+rVV10", "starting_structure": "a measured one from the Crystallography Open Database"}, "values": {"sites": {"C1": {"Vzz_1e21_V_per_m2": 3.62, "asymmetry": 0.05}, "C2": {"Vzz_1e21_V_per_m2": -2.58, "asymmetry": 0.43}, "C3": {"Vzz_1e21_V_per_m2": 3.21, "asymmetry": 0.27}, "C4": {"Vzz_1e21_V_per_m2": 3.08, "asymmetry": 0.1}, "C5": {"Vzz_1e21_V_per_m2": 2.96, "asymmetry": 0.15}, "C6": {"Vzz_1e21_V_per_m2": 4.13, "asymmetry": 0.16}, "C7": {"Vzz_1e21_V_per_m2": 2.78, "asymmetry": 0.15}, "C8": {"Vzz_1e21_V_per_m2": 3.63, "asymmetry": 0.09}, "C9": {"Vzz_1e21_V_per_m2": 3.31, "asymmetry": 0.33}, "C10": {"Vzz_1e21_V_per_m2": -2.14, "asymmetry": 0.15}, "C11": {"Vzz_1e21_V_per_m2": 3.35, "asymmetry": 0.85}, "H1": {"Vzz_1e21_V_per_m2": 2.83, "asymmetry": 0.06, "isotope": "2H", "quadrupole_coupling_size_MHz": 0.195, "highest_NQR_line_MHz": 0.149}, "H2": {"Vzz_1e21_V_per_m2": 2.75, "asymmetry": 0.05, "isotope": "2H", "quadrupole_coupling_size_MHz": 0.19, "highest_NQR_line_MHz": 0.145}, "H3": {"Vzz_1e21_V_per_m2": 2.76, "asymmetry": 0.05, "isotope": "2H", "quadrupole_coupling_size_MHz": 0.191, "highest_NQR_line_MHz": 0.145}, "H4": {"Vzz_1e21_V_per_m2": 2.75, "asymmetry": 0.05, "isotope": "2H", "quadrupole_coupling_size_MHz": 0.19, "highest_NQR_line_MHz": 0.145}, "H5": {"Vzz_1e21_V_per_m2": 2.91, "asymmetry": 0.06, "isotope": "2H", "quadrupole_coupling_size_MHz": 0.201, "highest_NQR_line_MHz": 0.154}, "H6": {"Vzz_1e21_V_per_m2": 2.88, "asymmetry": 0.05, "isotope": "2H", "quadrupole_coupling_size_MHz": 0.199, "highest_NQR_line_MHz": 0.152}, "H7": {"Vzz_1e21_V_per_m2": 2.74, "asymmetry": 0.03, "isotope": "2H", "quadrupole_coupling_size_MHz": 0.189, "highest_NQR_line_MHz": 0.143}, "H8": {"Vzz_1e21_V_per_m2": 2.85, "asymmetry": 0.07, "isotope": "2H", "quadrupole_coupling_size_MHz": 0.197, "highest_NQR_line_MHz": 0.151}, "H9": {"Vzz_1e21_V_per_m2": 2.7, "asymmetry": 0.08, "isotope": "2H", "quadrupole_coupling_size_MHz": 0.186, "highest_NQR_line_MHz": 0.143}, "O1": {"Vzz_1e21_V_per_m2": 17.9, "asymmetry": 0.09, "isotope": "17O", "quadrupole_coupling_size_MHz": 11.1, "highest_NQR_line_MHz": 3.32}, "O2": {"Vzz_1e21_V_per_m2": 17.6, "asymmetry": 0.11, "isotope": "17O", "quadrupole_coupling_size_MHz": 10.9, "highest_NQR_line_MHz": 3.26}, "N": {"Vzz_1e21_V_per_m2": -9.74, "asymmetry": 0.26, "Vzz_axis": "at 57° to its shortest bond (to C)", "isotope": "14N", "quadrupole_coupling_size_MHz": 4.81, "highest_NQR_line_MHz": 3.93}, "Se": {"Vzz_1e21_V_per_m2": -3.91, "asymmetry": 0.78}}}, "ground_state": {"method": "r²SCAN+rVV10", "program": "dft", "energy_above_hull_meV_per_atom": 368, "magnetic_order": "none"}, "notes_on_the_results": {"notes": ["By Löwdin's projections, N's p orbital along the axis of Vzz holds 1.61 electrons, and the two across it 1.14 each on average. These counts move charge from anions to cations, so they compare only between sites with like neighbours, and to about 0.03 electron. In our tests such counts followed large changes of a gradient, but not always those of about 10%.", "Where the asymmetry is near 1, Vzz's sign and axis say little."]}, "run_times": {"this_property": ["r²SCAN+rVV10 single point with electric field gradients (48 atoms, 90 k-points): 27 s on 16 vCPUs (Intel Xeon).", "r²SCAN+rVV10 single point (48 atoms, 90 k-points): 39 s on 16 vCPUs (Intel Xeon).", "Together these used 18 vCPU-minutes."]}}